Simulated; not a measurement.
{"formula": "LaRh4Se8", "space_group": "R-3m", "property": "relaxed structure and formation energy", "method": {"name": "r²SCAN", "program": "dft", "known_error": "On compounds other than oxides and halides in our tests, it missed measured formation enthalpies by 0.06 eV per atom and volumes by 1.6% on average. Its competing phases and elements may have used any of our builds. Put on one zero, their energies agreed within 0.13 meV per atom in nine of ten, but about one magnetic run in fifty ended in another state."}, "notes": ["A learned potential took the relaxation's first steps, and DFT finished it. No distortion of lower symmetry was looked for, except any that an order of spins or orbitals brings, so the crystal may be unstable against one.", "The hull is built from a list of measured and predicted phases of these elements, in the same method. Most of those were relaxed by a learned potential and then loosely by DFT, which in a few left the potential's cell as it was.", "In our tests the cohesive energies of 22 transition metals missed by 0.4 eV per atom on average, and a compound carries its elements' errors in proportion.", "The states at the Fermi level are averaged over about 0.1 eV.", "A label such as Rh1 counts that element's sites, in the structure's order.", "The formation energy is relative to double hcp La, fcc Rh and trigonal Se.", "Our list of phases has no other structure of this formula, so none was compared.", "This is the lowest state found from six collinear starts."], "caution": "Some of these results are doubtful; see the notes after them.", "values": {"formation_energy_eV_per_atom": -0.778, "energy_above_hull_meV_per_atom": 89, "cohesive_energy_eV_per_atom": 4.31, "band_gap_eV": 0.0, "states_at_fermi_level_per_eV_per_atom": 0.67, "unenhanced_sommerfeld_coefficient_mJ_per_K2_per_mol_of_atoms": 1.58, "density_g_per_cm3": 6.39, "volume_Å3_per_atom": 23.64, "magnetic_order": "none", "kind_of_order_is_decided_in_this_method": false, "dimensions_of_bonding": 3, "is_polar": false, "nearest_neighbours_Å": {"Rh–Se": 2.46, "La–Se": 2.92}, "neighbours": {"La": "6 Se at 2.92 Å [LaSe₆ octahedron, angles 82 to 98°]", "Rh1": "6 Se at 2.46 Å [RhSe₆ octahedron, angles 83 to 97°]", "Rh2": "6 Se at 2.52 Å [RhSe₆ octahedron, angles 81 to 99°]", "Se1": "3 Rh at 2.52 Å", "Se2": "3 Rh (1 at 2.46 and 2 at 2.52 Å) and 1 La at 2.92 Å"}, "shortest_distances_of_other_pairs_Å": {"Rh–Rh": 3.75, "La–Rh": 3.82}, "lowest_mixture_of_other_formulas": [{"formula": "Rh2Se3", "space_group": "Pbcn", "share_of_atoms": 0.577, "formation_energy_eV_per_atom": -0.512, "structure_is_from": "the Materials Project"}, {"formula": "RhSe2", "space_group": "Pnma", "share_of_atoms": 0.231, "formation_energy_eV_per_atom": -0.517, "structure_is_from": "the Materials Project"}, {"formula": "La2Se3", "space_group": "Pnma", "share_of_atoms": 0.192, "formation_energy_eV_per_atom": -2.348, "structure_is_by_analogy": true}], "energy_above_that_mixture_meV_per_atom": 89}, "structure": {"cell": {"a": 7.51, "c": 18.878}, "sites": [["La", "3a", 0, 0, 0], ["Rh", "3b", 0, 0, 0.5], ["Rh", "9d", 0.5, 0, 0.5], ["Se", "6c", 0, 0, 0.2347], ["Se", "18h", 0.163, 0.837, 0.5662]], "relaxed_in": "r²SCAN", "before_relaxation": {"source": "a calculated one from the Alexandria database", "space_group": "R-3m", "cell": {"a": 7.619, "c": 18.521}, "sites": [["La", "3a", 0, 0, 0], ["Rh", "3b", 0, 0, 0.5], ["Rh", "9d", 0.5, 0, 0.5], ["Se", "6c", 0, 0, 0.2351], ["Se", "18h", 0.1629, 0.8371, 0.5665]]}}, "notes_on_the_results": {"notes": ["Through its 6 Se, La shares edges with 6 Rh, and corners with 6 Rh. Through its 6 Se, Rh1 shares edges with 6 Rh, and corners with 6 La. Through its 6 Se, Rh2 shares edges with 2 La and 6 Rh.", "The magnetic order is undecided, since the lowest states are too close to rank with confidence. One of them has a net moment of 0.4 μB per formula unit, and the values are for another.", "Its Fermi level lies about 0.1 eV below a gap of about 0.9 eV, with 1 hole between them for every 13 atoms."]}, "run_times": {"relaxation_and_ground_state": ["The learned potential PET-MAD, first guess at the structure, which DFT may not use (13 atoms): 13 s on 4 vCPUs (Intel Xeon).", "r²SCAN single point, 7 runs (13 atoms): from 12 s (5×5×5 k-mesh, light settings) to 33 s (5×5×5 k-mesh, spin-polarised, light settings) on 4 vCPUs (Intel Xeon), summing to 2.6 min.", "r²SCAN single point, 3 runs (26 atoms, 64 k-points, spin-polarised, light settings): 20 s to 2.9 min each on 16 vCPUs (Intel Xeon), summing to 3.9 min.", "r²SCAN relaxation (13 atoms, 5×5×5 k-mesh, 5 steps): 8 s on 16 vCPUs (Intel Xeon).", "r²SCAN single point with band energies (13 atoms, 196 k-points, bands at 101 k-points): 23 s on 16 vCPUs (Intel Xeon).", "Together these used 81 vCPU-minutes."]}}